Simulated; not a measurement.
{"formula": "BaAsF5", "space_group": "Pbcm", "property": "band gap under pressure", "method": {"name": "r²SCAN, from cells of slightly less and more volume with the shape and atoms relaxed, at 0 K", "program": "dft", "known_error": "In our tests of r²SCAN on nine mostly stiff crystals without moments, the gap's dE/d ln V was on average 1.0 eV from the measured one and its dE/dP 7 meV per GPa, though a soft crystal's error per GPa can be many times that."}, "notes": ["The remaining notes are on the crystal's structure and ground state.", "The gap of a halide in r²SCAN is typically 25 to 35% too narrow, by our tests."], "caution": "Some of these results are doubtful; see the notes after them.", "values": {"gap_slope_with_pressure_meV_per_GPa": 29.8, "gap_slope_with_log_volume_eV": -0.78, "least_direct_gap_slope_with_log_volume_eV": 0.09, "hydrostatic_bulk_modulus_GPa": 26.1}, "structure": {"cell": {"a": 4.672, "b": 9.219, "c": 11.017}, "sites": [["Ba", "4c", -0.016, 0.25, 0], ["As", "4d", 0.3785, 0.5636, 0.25], ["F", "4d", 0.1123, 0.7053, 0.25], ["F", "8e", 0.1223, 0.011, 0.6214], ["F", "8e", 0.4678, 0.1877, 0.12]], "relaxed_in": "r²SCAN", "starting_structure": "a guess, made by putting other elements into another crystal's structure, and relaxing or resizing it with learned potentials"}, "ground_state": {"method": "r²SCAN", "program": "dft", "energy_above_hull_meV_per_atom": 0, "band_gap_eV": 5.77, "magnetic_order": "none"}, "notes_on_the_results": {"notes": ["With 2% less and more volume (steps of 0.02 in ln V), and the shape and atoms relaxed, the pressure changes by +0.51 and −0.53 GPa, which is a bulk modulus of 26.1 GPa. Each 1% of volume changes a by 0.34%, b by 0.45% and c by 0.21%.", "The r²SCAN gap changes by +13 meV when squeezed and by −18 meV when stretched, so dE/d ln V is −0.78 eV and dE/dP is 29.8 meV per GPa.", "The least direct gap changes by −4 meV when squeezed and by 0 meV when stretched, so its dE/d ln V is 0.09 eV and its dE/dP is −3.5 meV per GPa. The two sides differ, so that slope is rough.", "A slope of under 1 eV in the volume is within the method's error, so even its sign is unsure."]}, "run_times": {"this_property": ["r²SCAN relaxation in a fixed cell, 6 runs (28 atoms, 84 k-points): from 19 s (2 steps) to 43 s (6 steps) on 16 vCPUs (AMD EPYC), summing to 2.6 min.", "r²SCAN single point with band energies, 3 runs (28 atoms, 24 k-points, bands at 25 k-points): 11 to 12 s each on 16 vCPUs (AMD EPYC), summing to 35 s.", "Together these used 51 vCPU-minutes."]}}